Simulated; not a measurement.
{"formula": "Pb2ZnPuO8", "space_group": "C2/m", "property": "magnetic ground state among collinear orders", "method": {"name": "r²SCAN", "program": "dft", "known_error": "On compounds of Ce, Yb and the actinides in our tests, it told rightly whether a magnet has a net moment or is an antiferromagnet in 29 of 41, and gave moments to 30 of 43 that have no magnetic order."}, "notes": ["The moments are spins alone, and a site's is that within a sphere whose radius is about 0.4 of its atom's shortest bond.", "A label such as O3 counts that element's sites, in the structure's order.", "The values with spin–orbit coupling rest on a further run, with no atom moved and the spins started along c. All the others leave it out. A small change in an actinide's spin doesn't show that the coupling matters little.", "A partly filled 5f shell has several states in r²SCAN, and a calculation can end in one that is up to 0.1 eV per atom above the lowest, with another gap and another ranking of the magnetic orders.", "The moments on plutonium are the spins alone, without the orbital moment, which opposes the spin and is usually as large or larger. The real moments on plutonium, and their order, may be quite different, or they may vanish.", "r²SCAN puts the filled 5f levels of plutonium too high and the empty ones too low, so the real gap may be much wider than r²SCAN's, as it was by 1.5 to 2 eV in our tests of three dioxides."], "caution": "Some of these results are doubtful; see the notes after them.", "values": {"magnetic_order": "antiferromagnetic", "kind_of_order_is_decided_in_this_method": true, "net_moment_μB_per_formula_unit": 0.0, "site_moments_μB": {"Pu": [1.79, -1.79], "O3": [0.05, -0.05], "O4": [0.1, -0.1]}, "with_spin_orbit": {"sizes_of_spin_moments_μB": {"Pu": 1.64}}, "without_it_on_the_same_k_points": {"sizes_of_spin_moments_μB": {"Pu": 1.79}}, "list_of_orders": [{"order": "the ground state's order (spins opposed in all of the Pu–Pu pairs at 5.11 Å and none at 6.46 Å)", "energy_meV_per_magnetic_atom": -2.0}, {"order": "spins opposed in all of the Pu–Pu pairs at 5.11 Å and all at 6.46 Å", "energy_meV_per_magnetic_atom": -1.9}, {"order": "spins opposed in half of the Pu–Pu pairs at 5.11 Å and all at 6.46 Å", "energy_meV_per_magnetic_atom": -1.6}, {"order": "spins opposed in half of the Pu–Pu pairs at 5.11 Å and none at 6.46 Å", "energy_meV_per_magnetic_atom": -1.6}, {"order": "parallel spins", "energy_meV_per_magnetic_atom": 0}]}, "structure": {"cell": {"a": 7.356, "b": 7.102, "c": 6.462, "beta": 94.66}, "sites": [["Pb", "4i", 0.4636, 0, 0.2398], ["Zn", "2a", 0, 0, 0], ["Pu", "2c", 0, 0, 0.5], ["O", "4g", 0, 0.2994, 0], ["O", "4h", 0, 0.3097, 0.5], ["O", "4i", 0.1737, 0, 0.2453], ["O", "4i", 0.1903, 0, 0.7053]], "relaxed_in": "r²SCAN", "starting_structure": "a calculated one from the Alexandria database"}, "ground_state": {"method": "r²SCAN", "program": "dft", "energy_above_hull_meV_per_atom": 72}, "notes_on_the_results": {"notes": ["By their coarse meshes of k-points, the list's energies can be several meV off.", "Spins are opposed in all of the Pu–Pu pairs at 5.11 Å and in none at 6.46 Å. The spins form alternating (100) layers, 3.7 Å apart.", "This is the lowest state found from seven collinear starts. The list's distances and energies, per Pu, are from rougher runs with fewer k-points, on the structure relaxed from parallel spins. With the full k-points, and relaxed only where that promised a gain, this state lies 2.0 meV per Pu below parallel spins. Relaxing this order promised next to no gain, so its structure is the one to which the parallel start relaxed. The list leaves out further states, from 0.0 up."]}}